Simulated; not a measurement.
{"formula": "AgBiO2", "space_group": "P2_1/m", "property": "Seebeck coefficient against doping and temperature", "of": {"carriers": "electrons"}, "method": {"name": "Boltzmann equation at a constant relaxation time, on r²SCAN's bands with spin–orbit coupling and without rVV10", "program": "The DFT code and BoltzTraP2 26.3.1", "known_error": "In our only tests with gaps over 1 eV in r²SCAN, on three oxides and TiCoSb, whose gaps reach 2.2 eV, it fell short of all 14 measured coefficients, typically by a third."}, "notes": ["BoltzTraP2 interpolated the bands from 400 k-points that symmetry leaves distinct, and misses further points near the edges by about 1 meV.", "Each mass is that of one parabolic band with as many electrons and the same conductivity or Seebeck coefficient.", "The values without an axis are for grains of all orientations side by side. In so low a symmetry the axes are the conductivity's principal ones, which are found anew at each doping and temperature.", "While one sign of carrier conducts, the coefficient depends on how the relaxation time changes with energy, and not on its length. The second set of values has scattering in proportion to the density of states, which in doped crystals missed measurements by more, nearly always falling short, and sometimes had the wrong sign.", "Doping only moves the Fermi level in the static crystal's bands, which is crude at 10²¹ per cm³. Phonon drag and polarons are left out, and whether the crystal can be so doped or so heated isn't calculated.", "The remaining notes are on the crystal's structure and ground state.", "r²SCAN+rVV10 puts Cu's and Ag's filled d levels too high, so such a compound's gap is typically 0.8 to 1.5 eV too narrow, and can close."], "caution": "Some of these results are doubtful; see the notes after them.", "values": {"net_doping_per_cm3": [1e+18, 1e+19, 1e+20, 1e+21], "seebeck_coefficient_microvolt_per_K": {"300 K": [-405, -214, -70, null], "600 K": [-497, -301, -128, null], "900 K": [-556, -360, -179, -87]}, "seebeck_coefficient_with_scattering_by_density_of_states_microvolt_per_K": {"300 K": [-353, -168, -41, null], "600 K": [-443, -249, -82, null], "900 K": [-494, -297, -116, 0]}, "seebeck_coefficient_by_axis_microvolt_per_K": {"best conducting": {"300 K": [-404, -213, -69, null], "600 K": [-495, -300, -127, null], "900 K": [-555, -359, -180, -96]}, "second": {"300 K": [-406, -216, -72, null], "600 K": [-500, -304, -132, null], "900 K": [-561, -365, -185, -92]}, "third": {"300 K": [-404, -214, -69, null], "600 K": [-495, -300, -125, null], "900 K": [-551, -355, -171, -63]}}, "conductivity_over_relaxation_time_1e18_per_ohm_m_s": {"300 K": [0.055, 0.54, 5.0, null], "600 K": [0.051, 0.51, 4.8, null], "900 K": [0.048, 0.48, 4.5, 35]}, "conductivity_over_relaxation_time_by_axis_1e18_per_ohm_m_s": {"best conducting": {"300 K": [0.064, 0.63, 5.7, null], "600 K": [0.059, 0.59, 5.5, null], "900 K": [0.055, 0.55, 5.2, 43]}, "second": {"300 K": [0.052, 0.51, 4.9, null], "600 K": [0.05, 0.49, 4.7, null], "900 K": [0.047, 0.47, 4.5, 38]}, "third": {"300 K": [0.048, 0.48, 4.4, null], "600 K": [0.045, 0.45, 4.2, null], "900 K": [0.042, 0.42, 3.9, 23]}}, "undoped_seebeck_coefficient_microvolt_per_K": {"900 K": -407}, "undoped_seebeck_coefficient_with_scattering_by_density_of_states_microvolt_per_K": {"900 K": -796}, "undoped_seebeck_coefficient_by_axis_microvolt_per_K": {"best conducting": {"900 K": -441}, "second": {"900 K": -282}, "third": {"900 K": -527}}, "undoped_conductivity_over_relaxation_time_1e18_per_ohm_m_s": {"900 K": 0.0012}, "undoped_conductivity_over_relaxation_time_by_axis_1e18_per_ohm_m_s": {"best conducting": {"900 K": 0.0014}, "second": {"900 K": 0.0013}, "third": {"900 K": 0.001}}, "undoped_carriers_of_each_sign_per_cm3": {"900 K": 2e+16}, "fermi_level_above_the_conduction_band_bottom_eV": {"300 K": [-0.06, 0.01, 0.14, null], "600 K": [-0.17, -0.04, 0.13, null], "900 K": [-0.31, -0.12, 0.09, 0.48]}, "conductivity_mass_in_electron_masses": {"300 K": [0.52, 0.52, 0.56, null], "600 K": [0.55, 0.55, 0.59, null], "900 K": [0.58, 0.59, 0.62, 0.81]}, "seebeck_mass_in_electron_masses": {"300 K": [0.5, 0.5, 0.52, null], "600 K": [0.51, 0.51, 0.53, null], "900 K": [0.54, 0.55, 0.57, 1.0]}, "highest_power_factor_over_relaxation_time_1e10_W_per_m_K2_s": {"300 K": 3.9, "600 K": 14, "900 K": 26}, "doping_at_that_power_factor_per_cm3": {"300 K": 9e+20, "600 K": 1e+21, "900 K": 1e+21}, "seebeck_coefficient_at_that_power_factor_microvolt_per_K": {"300 K": -34, "600 K": -63, "900 K": -87}, "with_a_coefficient_of_at_least_100_microvolt_per_K": {"highest_power_factor_over_relaxation_time_1e10_W_per_m_K2_s": {"300 K": 2.9, "600 K": 7.9, "900 K": 20}, "doping_at_that_power_factor_per_cm3": {"300 K": 3e+19, "600 K": 9e+19, "900 K": 5e+20}, "seebeck_coefficient_at_that_power_factor_microvolt_per_K": {"300 K": -134, "600 K": -133, "900 K": -101}}, "gap_of_these_bands_eV": 1.44}, "structure": {"cell": {"a": 6.559, "b": 3.518, "c": 6.711, "beta": 116.16}, "sites": [["Ag", "2e", 0.0282, 0.25, 0.1793], ["Bi", "2e", 0.4337, 0.25, 0.7368], ["O", "2e", 0.3775, 0.25, 0.3051], ["O", "2e", 0.6827, 0.25, 0.0783]], "relaxed_in": "r²SCAN+rVV10", "starting_structure": "a calculated one from the Materials Project"}, "ground_state": {"method": "r²SCAN+rVV10", "program": "dft", "energy_above_hull_meV_per_atom": 26, "magnetic_order": "none"}, "notes_on_the_results": {"notes": ["The bands have a gap of 1.44 eV, against a gap of 1.51 eV without spin–orbit coupling.", "Within 0.3 eV of their bottom, the conduction bands have minima at the zone-boundary point k = (0.5, 0, 0) (one valley). Here k is in the reciprocal axes of the conventional cell. Valleys with a barrier of under 15 meV between them count as one.", "The undoped values hang on the gap, and the coefficient above all on the assumption that electrons and holes have the same relaxation time. At 900 K they hold only for a perfect crystal, since a real one's defects can outnumber so few carriers. At 900 K the coefficient can be tens of μV/K off, since the sums count no state over 18 kT from the Fermi level. At 300 and 600 K the gap is too wide for the sums to give them.", "A null Seebeck coefficient at one doping is where the Fermi level would lie over 0.5 eV beyond the gap, which wasn't calculated.", "The highest power factor is sought among the dopings of 10¹⁷ to 10²¹ per cm³ that give the coefficient the carriers' own sign, and leave the Fermi level within 0.5 eV of the gap. At 300, 600 and 900 K it is still rising at one of those limits. At 300, 600 and 900 K its coefficient is under 100 μV/K in size, so the carriers' own conduction of heat would leave a poor thermoelectric.", "The remaining notes are on the crystal's structure and ground state.", "Learned potentials relaxed some other structures of this formula and put them higher, and DFT didn't calculate them, so one may still be lower."]}, "run_times": {"this_property": ["r²SCAN single point, 2 runs (8 atoms): 10 s (64 k-points) and 13 s (288 k-points) on 4 vCPUs (AMD EPYC).", "r²SCAN single point with band energies, 4 runs (8 atoms, 64 k-points): from 7 s (bands at 11 k-points) to 14 s (bands at 138 k-points) on 4 vCPUs (AMD EPYC), summing to 41 s.", "r²SCAN+SOC single point with band energies, 3 runs (8 atoms, 64 k-points): from 12 s (bands at 47 k-points) to 44 s (bands at 302 k-points) on 16 vCPUs (Intel Xeon), summing to 77 s.", "BoltzTraP2, band interpolation and Boltzmann transport (8 atoms, 8 bands, 400 irreducible k-points): 6 s on 4 vCPUs (AMD EPYC).", "BoltzTraP2, band interpolation and search for valleys (8 atoms, 8 bands, 400 irreducible k-points): 5 s on 4 vCPUs (AMD EPYC).", "Together these used 26 vCPU-minutes."]}}